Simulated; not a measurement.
{"formula": "LaYCuSi3", "space_group": "Fmmm", "property": "optical response and colour of a metal", "method": {"name": "r²SCAN", "program": "dft", "known_error": "In our tests on 21 metals, its reflectance near 633 nm missed the measured one by 4 percentage points in the median, but by 19 to 28 in copper, TiN and AuAl₂, and in an earlier test by 38 in VN."}, "notes": ["The spectrum is that of independent particles, without local fields or spin–orbit coupling. The free electrons' damping isn't calculated, but taken as 0.1 eV. The transitions between bands are smeared by 0.1 eV, and their lifetimes, which would smooth peaks and dips, are left out.", "A reflectance is a flat surface's at normal incidence, and the colour is that of its mirror reflection in daylight. They and ε are means over polarisations. The film is free-standing and has that mean ε, and the sunlight is AM1.5G. The sphere is far smaller than the wavelength, and a value for a range is a mean over photon energy. The dip is the lowest clear local minimum from 390 to 750 nm, and its place is only rough.", "r²SCAN misplaces the f levels of La, so the transitions from or to them are unreliable.", "The lowest plasmon is taken as the first energy at which ε₁ rises through zero with an ε₂ under 2, or under 5 if that zero is sharp. The strongest peak of energy loss can lie far higher. Over 8 eV ε₁ often grazes zero, so the plasmon can be many eV wide, and another zero could have counted. Its energy hasn't been tested against measurement."], "structure": {"cell": {"a": 8.07, "b": 8.578, "c": 13.932}, "sites": [["La", "8h", 0, 0.2442, 0], ["Y", "8f", 0.25, 0.25, 0.25], ["Cu", "8i", 0, 0, 0.3324], ["Si", "8i", 0, 0, 0.1711], ["Si", "16n", 0.2451, 0, 0.4136]], "relaxed_in": "r²SCAN", "starting_structure": "a calculated one from the Open Quantum Materials Database"}, "values": {"unscreened_plasma_energy_of_free_electrons_eV": 2.74, "least_unscreened_plasma_energy_over_polarisations_eV": 2.55, "polarisation_of_plasmon_and_onset": "along c", "lowest_plasmon_eV": 14.78, "interband_onset_eV": null, "reflectance_percent": {"450 nm": 44, "550 nm": 48, "633 nm": 51, "650 nm": 51}, "permittivity_at_633_nm": {"ε1": 4.1, "ε2": 20}, "dip_in_reflectance": {"wavelength_nm": 460, "reflectance_percent": 44}, "interband_ε2": {"0.5 eV": 50, "0.75 eV": 19, "1 eV": 19, "1.25 eV": 22, "1.5 eV": 23, "2 eV": 20, "3 eV": 14, "5 eV": 8.5}, "colour_CIELAB": {"L*": 75, "a*": 3, "b*": 4, "C*": 5}, "sunlight_absorbed_by_an_opaque_piece_percent": 50, "daylight_through_a_10_nm_film_percent": 27, "width_of_hyperbolic_range_eV": 0.0, "absorption_of_a_small_sphere_in_water_um2_per_um3": {"400 to 700 nm": 14, "700 to 1350 nm": 5.0}, "mean_interband_ε2_from_800_to_2500_nm": 23}, "ground_state": {"method": "r²SCAN", "program": "dft", "energy_above_hull_meV_per_atom": 8, "magnetic_order": "none"}, "notes_on_the_results": {"notes": ["The free electrons' plasma energy is 2.74 eV (2.8 along a, 2.6 along b and 2.9 along c). The plasmon is given for light polarised along c, where the crystal conducts best. That polarisation's ε₁ first rises through zero at 0.82 eV, but with an ε₂ of 18 that is too damped to count as a plasmon. The lowest zero that is sharp, or has little loss, is the plasmon at 14.78 eV.", "Up to 8 eV, the mean ε₂ of the transitions between bands has a local peak of 23 at 1.6 eV. For light polarised along c, the ε₂ of the transitions between bands is already over 1 at 0.3 eV, the lowest energy that is looked at, so no onset is given. A clear window, in which it stays under 1 just above the plasmon, is looked for only where the plasmon lies under 5 eV.", "At 633 nm, depending on the polarisation, it reflects 53% along a, 46% along b and 54% along c, a contrast of 8 points.", "The absorption of a small sphere of it in water has no strong, clear peak between 0.5 and 5 eV, but rises to 59 μm² per μm³ by 5 eV. The sphere's plasmon needs ε₁ near −3.5 and a small ε₂.", "From 3.31 eV to 4.89 eV, ε₁ is negative for one polarisation and positive for another, and that is the widest of several such stretches. But to count as hyperbolic it has to be larger in size than ε₂ in both, and no such range is 0.05 eV wide. Within that stretch it comes nearest at 3.99 eV, where ε is −3.8 + 13i along a, 3.3 + 11i along b and −2.8 + 12i along c."]}, "run_times": {"this_property": ["r²SCAN single point with independent-particle optics (12 atoms, 256 k-points, 104 empty bands): 36 min on 4 vCPUs (AMD EPYC)."]}}